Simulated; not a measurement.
{"formula": "YTa3N6", "space_group": "P2_1/m", "property": "surface energy and band edges", "of": {"face": "(1 0 -1)", "terminations": ["N, with Ta (out of TaN) at 0.33 Å and N at 1.31 Å beneath it as cut", "N (out of TaN), with Ta at 0.61 Å beneath it as cut"]}, "method": {"name": "r²SCAN on a slab", "program": "dft"}, "notes": ["The cut isn't flat, but goes round some atoms.", "The cut breaks 15.5 Ta–N (2.08 to 2.48 Å) and 9.3 Y–N (2.46 to 3.03 Å) bonds per nm², for the two new faces together.", "The slab's two sides differ, so its energy and stress are their means, and any pair of numbers is in the order of the terminations.", "The slab is bare and stoichiometric. A learned potential (PET-OMat) chose its cut.", "The values leave out spin–orbit coupling."], "caution": "Some of these results are doubtful; see the notes after them.", "values": {"mean_surface_energy_J_per_m2": null, "ionisation_energy_eV": null, "electron_affinity_eV": null}, "structure": {"cell": {"a": 8.531, "b": 3.151, "c": 8.862, "beta": 107.64}, "sites": [["Y", "2e", 0.0761, 0.25, 0.1959], ["Ta", "2e", 0.1641, 0.25, 0.5853], ["Ta", "2e", 0.4849, 0.25, 0.3273], ["Ta", "2e", 0.6807, 0.25, 0.0098], ["N", "2e", 0.1389, 0.25, 0.9496], ["N", "2e", 0.3866, 0.25, 0.5332], ["N", "2e", 0.4719, 0.25, 0.0956], ["N", "2e", 0.6928, 0.25, 0.767], ["N", "2e", 0.7542, 0.25, 0.2732], ["N", "2e", 0.9259, 0.25, 0.5918]], "relaxed_in": "r²SCAN", "starting_structure": "a calculated one from the Alexandria database", "slab": {"atoms": 60, "thickness_A": 21.0, "surface_cell": {"a": 3.15, "b": 10.27, "gamma": 90.0}}}, "ground_state": {"method": "r²SCAN", "program": "dft", "energy_above_hull_meV_per_atom": 58, "magnetic_order": "none"}, "notes_on_the_results": {"notes": ["As cut, the slab seems to have an electric field inside, from a polar cut or from charge that passes between its sides, and it wasn't relaxed. Another termination of this face needn't have one. Such a field tilts a slab's levels, and makes its energy depend on its thickness. So its figures are unreliable, and none is given as a value.", "The remaining notes are on the crystal's structure and ground state.", "At its size, the gap in r²SCAN is typically 20 to 40% too narrow, by our tests, and can be under half the real one."], "on_the_method": {"known_error": "None applies, since it gives no value."}}, "run_times": {"this_property": ["The learned potential PET-OMat, first guess at the structure, which DFT may not use (20 atoms): 14 s on 4 vCPUs (AMD EPYC).", "The learned potential PET-OMat, screening and relaxations of candidate slabs, 3 runs (at most 128 atoms): from 2.6 min (1 face) to 8.8 min (13 faces) on 16 vCPUs (AMD EPYC), summing to 14 min.", "r²SCAN relaxation in a fixed cell (80 atoms, 7 k-points, cell with vacuum, 9 steps): 48 s on 16 vCPUs (AMD EPYC).", "r²SCAN single point (80 atoms, 18 k-points, cell with vacuum): 4 s on one H100 GPU.", "r²SCAN single point (20 atoms, 216 k-points): 36 s on 4 vCPUs (Intel Xeon Platinum 8488C).", "r²SCAN single point, 2 runs: 40 s (40 atoms, 504 k-points) and 60 s (20 atoms, 1,080 k-points) on 16 vCPUs.", "r²SCAN relaxation in a fixed cell, 4 runs (cell with vacuum): from 28 s (40 atoms, 21 k-points, 8 steps) to 77 s (80 atoms, 12 k-points, 10 steps) on 16 vCPUs (AMD EPYC), summing to 3.5 min.", "r²SCAN single point, 11 runs: from 9 s (20 atoms, 135 k-points) to 6.2 min (120 atoms, 63 k-points, cell with vacuum) on 16 vCPUs (AMD EPYC), summing to 16 min.", "r²SCAN single point (40 atoms, 12 k-points, cell with vacuum): 38 s on 4 vCPUs (AMD EPYC).", "r²SCAN single point with band energies, 2 runs (cell with vacuum): 47 s (60 atoms, 27 k-points, bands at 23 k-points) and 2.3 min (120 atoms, 18 k-points, bands at 16 k-points) on 16 vCPUs (AMD EPYC).", "r²SCAN single point with band energies, 2 runs (20 atoms, bands at 1 k-point): 13 s (70 k-points) and 16 s (108 k-points) on 4 vCPUs (AMD EPYC).", "HSE06 single point with band energies (20 atoms, 70 k-points, bands at 1 k-point): 25 s on 16 vCPUs (AMD EPYC).", "HSE06 single point (20 atoms, 70 k-points): 2.1 min on 16 vCPUs (AMD EPYC).", "HSE06 single point, 2 runs (cell with vacuum): 78 s (40 atoms, 12 k-points) and 3.4 min (80 atoms, 6 k-points) on 16 vCPUs (AMD EPYC).", "Together these used 13 vCPU-hours and 4 s of an H100.", "These runs were for 5 cuts of its faces together."]}}